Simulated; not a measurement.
{"formula": "Ba3Mn2PuO9", "space_group": "P-3m1", "property": "magnetic ground state among collinear orders", "method": {"name": "r²SCAN+U (U = 1.7 eV on Mn)", "program": "dft", "known_error": "On oxides and halides with a U in our tests, it told rightly whether a magnet has a net moment or is an antiferromagnet in 158 of 184, missed measured ordered moments by 0.3 μB on average, and gave an order to 10 of 11 that really have none."}, "notes": ["The moments are spins alone, and a site's is that within a sphere whose radius is about 0.4 of its atom's shortest bond.", "A label such as O1 counts that element's sites, in the structure's order.", "The values with spin–orbit coupling rest on a further run, with no atom moved and the spins started along c. All the others leave it out. A small change in an actinide's spin doesn't show that the coupling matters little.", "The polarisation is averaged over about 0.1 eV.", "A partly filled 5f shell has several states in r²SCAN, and a calculation can end in one that is up to 0.1 eV per atom above the lowest, with another gap and another ranking of the magnetic orders.", "The moments on plutonium are the spins alone, without the orbital moment, which opposes the spin and is usually as large or larger. The real moments on plutonium, and their order, may be quite different, or they may vanish.", "The fillings of the 5f orbitals in these states weren't compared, so some of the difference between them may not be a coupling of the spins."], "caution": "Some of these results are doubtful; see the notes after them.", "values": {"magnetic_order": "ferromagnetic", "kind_of_order_is_decided_in_this_method": false, "net_moment_μB_per_formula_unit": 10.0, "magnetisation_T": 0.56, "site_moments_μB": {"Mn": 3.46, "Pu": 2.41, "O1": -0.08, "O2": -0.08}, "spin_polarisation_at_fermi_level_percent": 100, "whole_band_gap_of_the_insulating_spin_eV": 2.42, "with_spin_orbit": {"sizes_of_spin_moments_μB": {"Mn": 3.47, "Pu": 2.16}, "net_spin_moment_μB_per_formula_unit": 9.77}, "without_it_on_the_same_k_points": {"sizes_of_spin_moments_μB": {"Mn": 3.46, "Pu": 2.41}, "net_spin_moment_μB_per_formula_unit": 10.0}, "list_of_orders": [{"order": "parallel spins", "energy_meV_per_magnetic_atom": 0}, {"order": "spins opposed in 1/6 of the Mn–Mn pairs at 3.99 Å and 1/6 of the Mn–Pu pairs at 4.16 Å", "energy_meV_per_magnetic_atom": 46}, {"order": "spins opposed in none of the Mn–Mn pairs at 3.99 Å and half of the Mn–Pu pairs at 4.16 Å", "energy_meV_per_magnetic_atom": 47}, {"order": "Mn opposed to Pu (spins opposed in none of the Mn–Mn pairs at 3.99 Å and all of the Mn–Pu pairs at 4.16 Å) (1.8 μB on Pu)", "energy_meV_per_magnetic_atom": 112}, {"order": "spins opposed in all of the Mn–Mn pairs at 3.99 Å and all of the Mn–Pu pairs at 4.16 Å", "energy_meV_per_magnetic_atom": 462}]}, "structure": {"cell": {"a": 5.77, "c": 7.161}, "sites": [["Ba", "1a", 0, 0, 0], ["Ba", "2d", "1/3", "2/3", 0.3143], ["Mn", "2d", "1/3", "2/3", 0.8469], ["Pu", "1b", 0, 0, 0.5], ["O", "3e", 0.5, 0, 0], ["O", "6i", 0.1686, 0.8314, 0.6712]], "relaxed_in": "r²SCAN+U (U = 1.7 eV on Mn)", "starting_structure": "a calculated one from the Alexandria database"}, "ground_state": {"method": "r²SCAN+U", "program": "dft", "energy_above_hull_meV_per_atom": 45}, "notes_on_the_results": {"notes": ["By their coarse meshes of k-points, the list's energies can be several meV off.", "The pairs that O bridges at over 140° are Mn–O–Mn at 3.99 Å (180°); and Mn–O–Pu at 4.16 Å (179°).", "This is the lowest state found from 12 collinear starts. The list's distances and energies, per Mn or Pu atom, are from rougher runs with fewer k-points, on the structure relaxed from parallel spins. With the two compared states relaxed and with the full k-points, the best other state (spins opposed in 2/3 of the Mn–Mn pairs at 3.99 Å and 2/3 of Mn–Pu at 4.16 Å) lies 31 meV per Mn or Pu atom higher. The list leaves out further states, from +70 up.", "The best other state, which lay at +207 meV per Mn or Pu atom in the rougher runs, has relaxed into a structure that differs from the ground state's by a strain of up to 1.4% and shifts of up to 0.12 Å. A start with parallel spins that is relaxed from there reaches no clearly lower form.", "The Mn ions lie on a symmetry axis and, by a rough count from the net moment, may have their d level partly filled, and no run started from a Jahn–Teller distortion that alternates from ion to ion. So r²SCAN+U could have missed a gap that needs such a distortion, or an order of the orbitals or charges.", "The electrons with a U may settle in several states, and this is the lowest that a search found in this cell.", "It is a half-metal, with its gap in the minority spin. r²SCAN puts the filled 5f levels of plutonium too high and the empty ones too low, which can close a gap, and then makes its magnetic order and spin polarisation unreliable.", "The crystal comes out as a metal with its U, which suits insulators: a U favours moments, and an order of charges or orbitals that would open a gap can be missed.", "Spin–orbit coupling takes the ground state's density of states at the Fermi level from 0.06 to 0.50 per eV per atom."]}}